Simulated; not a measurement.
{"formula": "Ca5Pb9MnSi9O33", "space_group": "P-6", "property": "band gap and magnetic moments under pressure", "method": {"name": "r²SCAN+U (U = 1.7 eV on Mn), from cells of slightly less and more volume with the shape and atoms relaxed, at 0 K", "program": "dft", "known_error": "In our tests of r²SCAN on nine mostly stiff crystals without moments, the gap's dE/d ln V was on average 1.0 eV from the measured one and its dE/dP 7 meV per GPa, though a soft crystal's error per GPa can be many times that, and those tests say nothing of a magnet's slopes."}, "notes": ["The slopes leave out spin–orbit coupling, which can change them.", "The remaining notes are on the crystal's structure and ground state.", "In our tests on oxides of divalent Mn or Ni, the gap in r²SCAN with a U was mostly too narrow, by up to 1.8 eV.", "With spin–orbit coupling a gap in r²SCAN+U is usually too narrow, so it needn't be nearer the real one than the gap without.", "r²SCAN+U can choose the wrong magnetic order, or give one to a crystal that really has none."], "caution": "The crystal's structure or ground state is in some doubt; see the notes after the results.", "structure": {"cell": {"a": 9.834, "c": 10.154}, "sites": [["Ca", "1a", 0, 0, 0], ["Ca", "2g", 0, 0, 0.3387], ["Ca", "2h", "1/3", "2/3", 0.3217], ["Pb", "3k", 0.4159, 0.07, 0.5], ["Pb", "6l", 0.3984, 0.3324, 0.1768], ["Mn", "1c", "1/3", "2/3", 0], ["Si", "3k", 0.0771, 0.7191, 0.5], ["Si", "6l", 0.0505, 0.3115, 0.1487], ["O", "3j", 0.2921, 0.0352, 0], ["O", "3k", 0.0092, 0.8361, 0.5], ["O", "3k", 0.1914, 0.4609, 0.5], ["O", "6l", 0.02, 0.5974, 0.3746], ["O", "6l", 0.0699, 0.87, 0.1687], ["O", "6l", 0.1805, 0.4932, 0.151], ["O", "6l", 0.3511, 0.0912, 0.2545]], "relaxed_in": "r²SCAN+U (U = 1.7 eV on Mn)", "starting_structure": "a calculated one from the Materials Project"}, "values": {"gap_slope_with_pressure_meV_per_GPa": -99.6, "gap_slope_with_log_volume_eV": 4.59, "least_direct_gap_slope_with_log_volume_eV": 4.69, "log_moment_slope_with_log_volume": 0.0, "hydrostatic_bulk_modulus_GPa": 46.0}, "ground_state": {"method": "r²SCAN+U", "program": "dft", "energy_above_hull_meV_per_atom": 0, "band_gap_eV": 2.67, "band_gap_with_spin_orbit_eV": 2.56, "magnetic_order": "ferromagnetic", "kind_of_order_is_decided_in_this_method": false}, "notes_on_the_results": {"notes": ["With 2% less and more volume (steps of 0.02 in ln V), and the shape and atoms relaxed, in the same magnetic order, the pressure changes by +0.97 and −0.87 GPa, which is a bulk modulus of 46.0 GPa. Each 1% of volume changes a by 0.43% and c by 0.14%.", "The r²SCAN+U gap changes by −93 meV when squeezed and by +91 meV when stretched, so dE/d ln V is 4.59 eV and dE/dP is −99.6 meV per GPa.", "The least direct gap changes by −94 meV when squeezed and by +93 meV when stretched, so its dE/d ln V is 4.69 eV and its dE/dP is −101.9 meV per GPa.", "The integral of the spin density's size, which is 0.09 μB per atom, changes by +0.01% when squeezed and by −0.01% when stretched, so d ln m/d ln V is 0.00. The net moment doesn't change.", "The remaining notes are on the crystal's structure and ground state.", "The magnetic order is undecided, since the lowest states are too close to rank with confidence. The spins lie 9.8 Å or more apart and hardly couple, so they would be paramagnetic at all but the lowest temperatures.", "The ground state's band edges weren't searched for again with spin–orbit coupling, so its gap with that may be too wide."]}, "run_times": {"this_property": ["r²SCAN+U relaxation in a fixed cell, 5 runs (57 atoms, 4×4×4 k-mesh, spin-polarised): from 2.6 min (4 steps) to 4.0 min (8 steps) on 16 vCPUs (Intel Xeon), summing to 16 min.", "r²SCAN+U single point with band energies, 3 runs (57 atoms, 4×4×4 k-mesh, bands at 30 k-points, spin-polarised): 1.8 to 3.3 min each on 16 vCPUs (Intel Xeon), summing to 7.2 min.", "Together these used 6.3 vCPU-hours."]}}